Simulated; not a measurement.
{"series": "Ions by the loss of vinyl from M(vinyl), in the gas", "what_changes": "the central atom, M", "about": "These values are gathered from the members' own records, and the series may have further members that aren't given here. A pair of members is compared in the methods that have both. The methods disagree on it if two put it in opposite orders, each by more than any stated margin, and it's otherwise too close to tell if one is within that margin. Signs are counted likewise. A percentage is null where the mean size is within the margin. Agreement between methods doesn't show that they're right.", "quantities": [{"quantity": "the threshold at 0 K of dissociative attachment, with the electron on what is lost, in eV", "methods_and_checks": ["A threshold is the least energy that an electron has to bring for the parts at rest, with no barrier or resonance calculated, and a negative one means that the step gives out energy. Single points in PySCF, in a triple-zeta basis with diffuse functions (quadruple zeta for CCSD(T)), on ωB97X-D3(BJ) structures, with a shared spin–orbit shift and, unless the value is vertical, zero-point energy. A member may never have been made. Each ion has the lowest form that any start reached. Other isomers weren't searched for, and may lie lower. Thresholds of attachment aren't checked against measurements."], "members": [{"member": "e⁻ + B(vinyl) → B + C2H3⁻", "ωB97M-V": 3.65, "PBE0-D3(BJ)": 3.69, "r²SCAN-D4": 3.56, "B2GP-PLYP-D3(BJ)": 3.61, "CCSD(T)": 3.55}, {"member": "e⁻ + Al(vinyl) → Al + C2H3⁻", "ωB97M-V": 2.79, "PBE0-D3(BJ)": 2.77, "r²SCAN-D4": 2.7, "B2GP-PLYP-D3(BJ)": 2.81, "CCSD(T)": 2.75}, {"member": "e⁻ + Ga(vinyl) → Ga + C2H3⁻", "ωB97M-V": 2.33, "PBE0-D3(BJ)": 2.43, "r²SCAN-D4": 2.39, "B2GP-PLYP-D3(BJ)": 2.48, "CCSD(T)": 2.38}, {"member": "e⁻ + In(vinyl) → In + C2H3⁻", "ωB97M-V": 1.88, "PBE0-D3(BJ)": 1.97, "r²SCAN-D4": 1.92, "B2GP-PLYP-D3(BJ)": 2.02, "CCSD(T)": 1.92}, {"member": "e⁻ + Si(vinyl) → Si + C2H3⁻", "ωB97M-V": 2.82, "PBE0-D3(BJ)": 2.94, "r²SCAN-D4": 2.91, "B2GP-PLYP-D3(BJ)": 2.81, "CCSD(T)": 2.74}, {"member": "e⁻ + Ge(vinyl) → Ge + C2H3⁻", "note": "One determinant may give only part of the spin–orbit lowering of the free Ge, so thresholds that produce it may be too high.", "ωB97M-V": 2.31, "PBE0-D3(BJ)": 2.49, "r²SCAN-D4": 2.47, "B2GP-PLYP-D3(BJ)": 2.46, "CCSD(T)": 2.32}, {"member": "e⁻ + Sn(vinyl) → Sn + C2H3⁻", "note": "One determinant may give only part of the spin–orbit lowering of the free Sn, so thresholds that produce it may be too high.", "ωB97M-V": 1.95, "PBE0-D3(BJ)": 2.09, "r²SCAN-D4": 2.04, "B2GP-PLYP-D3(BJ)": 2.09, "CCSD(T)": 1.96}, {"member": "e⁻ + P(vinyl) → P + C2H3⁻", "note": "P(vinyl) has 1 further P–C contact at a bonding distance (1.87 Å).", "ωB97M-V": 3.06, "PBE0-D3(BJ)": 3.12, "r²SCAN-D4": 3.02, "B2GP-PLYP-D3(BJ)": 2.95, "CCSD(T)": 2.87}, {"member": "e⁻ + As(vinyl) → As + C2H3⁻", "ωB97M-V": 2.18, "PBE0-D3(BJ)": 2.39, "r²SCAN-D4": 2.4, "B2GP-PLYP-D3(BJ)": 2.23, "CCSD(T)": 2.06}, {"member": "e⁻ + Sb(vinyl) → Sb + C2H3⁻", "ωB97M-V": 1.81, "PBE0-D3(BJ)": 1.99, "r²SCAN-D4": 1.95, "B2GP-PLYP-D3(BJ)": 1.87, "CCSD(T)": 1.71}, {"member": "e⁻ + Bi(vinyl) → Bi + C2H3⁻", "ωB97M-V": 1.49, "PBE0-D3(BJ)": 1.65, "r²SCAN-D4": 1.58, "B2GP-PLYP-D3(BJ)": 1.56, "CCSD(T)": 1.36}, {"member": "e⁻ + Se(vinyl) → Se + C2H3⁻", "ωB97M-V": 2.5, "PBE0-D3(BJ)": 2.75, "r²SCAN-D4": 2.74, "B2GP-PLYP-D3(BJ)": 2.56, "CCSD(T)": 2.46}, {"member": "e⁻ + Te(vinyl) → Te + C2H3⁻", "ωB97M-V": 1.96, "PBE0-D3(BJ)": 2.18, "r²SCAN-D4": 2.11, "B2GP-PLYP-D3(BJ)": 2.04, "CCSD(T)": 1.92}], "agreement": {"margin": 0.05, "all methods": {"on_each_member's_sign": {"agree": 13, "disagree": 0}, "on_each_pair's_order": {"agree": 70, "disagree": 1, "too_close_to_tell": 7}}, "PBE0-D3(BJ) against ωB97M-V": {"on_each_member's_sign": {"agree": 13, "disagree": 0}, "on_each_pair's_order": {"agree": 72, "disagree": 0, "too_close_to_tell": 6}, "mean_difference": 0.133, "mean_absolute_difference_as_percent_of_the_mean_size": 5.8, "mean_absolute_difference_in_changes_between_members_as_percent_of_their_mean_size": 13.4}, "r²SCAN-D4 against ωB97M-V": {"on_each_member's_sign": {"agree": 13, "disagree": 0}, "on_each_pair's_order": {"agree": 72, "disagree": 0, "too_close_to_tell": 6}, "mean_difference": 0.0815, "mean_absolute_difference_as_percent_of_the_mean_size": 4.9, "mean_absolute_difference_in_changes_between_members_as_percent_of_their_mean_size": 18.0}, "B2GP-PLYP-D3(BJ) against ωB97M-V": {"on_each_member's_sign": {"agree": 13, "disagree": 0}, "on_each_pair's_order": {"agree": 74, "disagree": 0, "too_close_to_tell": 4}, "mean_difference": 0.0585, "mean_absolute_difference_as_percent_of_the_mean_size": 3.5, "mean_absolute_difference_in_changes_between_members_as_percent_of_their_mean_size": 13.2}, "CCSD(T) against ωB97M-V": {"on_each_member's_sign": {"agree": 13, "disagree": 0}, "on_each_pair's_order": {"agree": 73, "disagree": 0, "too_close_to_tell": 5}, "mean_difference": -0.0562, "mean_absolute_difference_as_percent_of_the_mean_size": 3.1, "mean_absolute_difference_in_changes_between_members_as_percent_of_their_mean_size": 12.4}}}, {"quantity": "the threshold at 0 K of dissociative ionisation, in eV", "methods_and_checks": ["A threshold is the least energy that an electron has to bring for the parts at rest, with no barrier or resonance calculated, and a negative one means that the step gives out energy. Single points in PySCF, in a triple-zeta basis with diffuse functions (quadruple zeta for CCSD(T)), on ωB97X-D3(BJ) structures, with a shared spin–orbit shift and, unless the value is vertical, zero-point energy. A member may never have been made. Each ion has the lowest form that any start reached. Other isomers weren't searched for, and may lie lower. The check that follows covers only the members that are marked as within it. On 16 measured thresholds of dissociative ionisation (of halomethanes, three hydrides and three carbonyls), ωB97M-V is off by a mean of 0.25 eV (2.1%), which passes the limit of 3% that was set beforehand, as do its trends."], "members": [{"member": "e⁻ + B(vinyl) → B⁺ + C2H3 + 2 e⁻", "ωB97M-V": 12.59, "PBE0-D3(BJ)": 12.86, "r²SCAN-D4": 12.79, "B2GP-PLYP-D3(BJ)": 12.67, "CCSD(T)": 12.45}, {"member": "e⁻ + Al(vinyl) → Al⁺ + C2H3 + 2 e⁻", "ωB97M-V": 9.15, "PBE0-D3(BJ)": 9.38, "r²SCAN-D4": 9.32, "B2GP-PLYP-D3(BJ)": 9.29, "CCSD(T)": 9.39}, {"member": "e⁻ + Ga(vinyl) → Ga⁺ + C2H3 + 2 e⁻", "ωB97M-V": 8.95, "PBE0-D3(BJ)": 8.99, "r²SCAN-D4": 9.02, "B2GP-PLYP-D3(BJ)": 9.02, "CCSD(T)": 9.02}, {"member": "e⁻ + In(vinyl) → In⁺ + C2H3 + 2 e⁻", "ωB97M-V": 8.34, "PBE0-D3(BJ)": 8.31, "r²SCAN-D4": 8.29, "B2GP-PLYP-D3(BJ)": 8.36, "CCSD(T)": 8.34}, {"member": "e⁻ + Si(vinyl) → Si⁺ + C2H3 + 2 e⁻", "ωB97M-V": 11.41, "PBE0-D3(BJ)": 11.66, "r²SCAN-D4": 11.66, "B2GP-PLYP-D3(BJ)": 11.41, "CCSD(T)": 11.52}, {"member": "e⁻ + Ge(vinyl) → Ge⁺ + C2H3 + 2 e⁻", "ωB97M-V": 10.67, "PBE0-D3(BJ)": 10.83, "r²SCAN-D4": 10.89, "B2GP-PLYP-D3(BJ)": 10.78, "CCSD(T)": 10.78}, {"member": "e⁻ + Sn(vinyl) → Sn⁺ + C2H3 + 2 e⁻", "ωB97M-V": 9.69, "PBE0-D3(BJ)": 9.76, "r²SCAN-D4": 9.76, "B2GP-PLYP-D3(BJ)": 9.75, "CCSD(T)": 9.76}, {"member": "e⁻ + P(vinyl) → P⁺ + C2H3 + 2 e⁻", "note": "P(vinyl) has 1 further P–C contact at a bonding distance (1.87 Å).", "ωB97M-V": 14.02, "PBE0-D3(BJ)": 14.15, "r²SCAN-D4": 14.09, "B2GP-PLYP-D3(BJ)": 13.9, "CCSD(T)": 14.02}, {"member": "e⁻ + As(vinyl) → As⁺ + C2H3 + 2 e⁻", "note": "One determinant may give only part of the spin–orbit lowering of the free As⁺, so thresholds that produce it may be too high.", "ωB97M-V": 12.49, "PBE0-D3(BJ)": 12.74, "r²SCAN-D4": 12.83, "B2GP-PLYP-D3(BJ)": 12.51, "CCSD(T)": 12.53}, {"member": "e⁻ + Sb(vinyl) → Sb⁺ + C2H3 + 2 e⁻", "note": "One determinant may give only part of the spin–orbit lowering of the free Sb⁺, so thresholds that produce it may be too high.", "ωB97M-V": 11.09, "PBE0-D3(BJ)": 11.25, "r²SCAN-D4": 11.28, "B2GP-PLYP-D3(BJ)": 11.08, "CCSD(T)": 11.08}, {"member": "e⁻ + Bi(vinyl) → Bi⁺ + C2H3 + 2 e⁻", "note": "One determinant may give only part of the spin–orbit lowering of the free Bi⁺, so thresholds that produce it may be too high.", "ωB97M-V": 9.4, "PBE0-D3(BJ)": 9.53, "r²SCAN-D4": 9.52, "B2GP-PLYP-D3(BJ)": 9.39, "CCSD(T)": 9.33}, {"member": "e⁻ + Se(vinyl) → Se⁺ + C2H3 + 2 e⁻", "ωB97M-V": 12.91, "PBE0-D3(BJ)": 13.0, "r²SCAN-D4": 12.99, "B2GP-PLYP-D3(BJ)": 12.79, "CCSD(T)": 12.72}, {"member": "e⁻ + Te(vinyl) → Te⁺ + C2H3 + 2 e⁻", "ωB97M-V": 11.65, "PBE0-D3(BJ)": 11.69, "r²SCAN-D4": 11.6, "B2GP-PLYP-D3(BJ)": 11.53, "CCSD(T)": 11.45}], "agreement": {"margin": 0.05, "all methods": {"on_each_member's_sign": {"agree": 13, "disagree": 0}, "on_each_pair's_order": {"agree": 75, "disagree": 3}}, "PBE0-D3(BJ) against ωB97M-V": {"on_each_member's_sign": {"agree": 13, "disagree": 0}, "on_each_pair's_order": {"agree": 77, "disagree": 0, "too_close_to_tell": 1}, "mean_difference": 0.138, "mean_absolute_difference_as_percent_of_the_mean_size": 1.3, "mean_absolute_difference_in_changes_between_members_as_percent_of_their_mean_size": 5.3}, "r²SCAN-D4 against ωB97M-V": {"on_each_member's_sign": {"agree": 13, "disagree": 0}, "on_each_pair's_order": {"agree": 76, "disagree": 1, "too_close_to_tell": 1}, "mean_difference": 0.129, "mean_absolute_difference_as_percent_of_the_mean_size": 1.3, "mean_absolute_difference_in_changes_between_members_as_percent_of_their_mean_size": 6.3}, "B2GP-PLYP-D3(BJ) against ωB97M-V": {"on_each_member's_sign": {"agree": 13, "disagree": 0}, "on_each_pair's_order": {"agree": 78, "disagree": 0}, "mean_difference": 0.00923, "mean_absolute_difference_as_percent_of_the_mean_size": 0.6, "mean_absolute_difference_in_changes_between_members_as_percent_of_their_mean_size": 4.8}, "CCSD(T) against ωB97M-V": {"on_each_member's_sign": {"agree": 13, "disagree": 0}, "on_each_pair's_order": {"agree": 75, "disagree": 3}, "mean_difference": 0.00231, "mean_absolute_difference_as_percent_of_the_mean_size": 0.9, "mean_absolute_difference_in_changes_between_members_as_percent_of_their_mean_size": 7.1}}}, {"quantity": "the threshold at 0 K of dissociative attachment, with the electron on what remains, in eV", "methods_and_checks": ["A threshold is the least energy that an electron has to bring for the parts at rest, with no barrier or resonance calculated, and a negative one means that the step gives out energy. Single points in PySCF, in a triple-zeta basis with diffuse functions (quadruple zeta for CCSD(T)), on ωB97X-D3(BJ) structures, with a shared spin–orbit shift and, unless the value is vertical, zero-point energy. A member may never have been made. Each ion has the lowest form that any start reached. Other isomers weren't searched for, and may lie lower. Thresholds of attachment aren't checked against measurements."], "members": [{"member": "e⁻ + B(vinyl) → B⁻ + C2H3", "ωB97M-V": 4.03, "PBE0-D3(BJ)": 3.75, "r²SCAN-D4": 3.45, "B2GP-PLYP-D3(BJ)": 3.99, "CCSD(T)": 3.96}, {"member": "e⁻ + Al(vinyl) → Al⁻ + C2H3", "ωB97M-V": 3.17, "PBE0-D3(BJ)": 2.79, "r²SCAN-D4": 2.57, "B2GP-PLYP-D3(BJ)": 3.1, "CCSD(T)": 2.99}, {"member": "e⁻ + Ga(vinyl) → Ga⁻ + C2H3", "note": "One determinant may give only part of the spin–orbit lowering of the free Ga⁻, so thresholds that produce it may be too high.", "ωB97M-V": 2.86, "PBE0-D3(BJ)": 2.62, "r²SCAN-D4": 2.43, "B2GP-PLYP-D3(BJ)": 2.9, "CCSD(T)": 2.79}, {"member": "e⁻ + In(vinyl) → In⁻ + C2H3", "note": "One determinant may give only part of the spin–orbit lowering of the free In⁻, so thresholds that produce it may be too high.", "ωB97M-V": 2.34, "PBE0-D3(BJ)": 2.12, "r²SCAN-D4": 1.93, "B2GP-PLYP-D3(BJ)": 2.39, "CCSD(T)": 2.28}, {"member": "e⁻ + Si(vinyl) → Si⁻ + C2H3", "ωB97M-V": 2.24, "PBE0-D3(BJ)": 2.02, "r²SCAN-D4": 1.84, "B2GP-PLYP-D3(BJ)": 2.16, "CCSD(T)": 2.01}, {"member": "e⁻ + Ge(vinyl) → Ge⁻ + C2H3", "ωB97M-V": 1.86, "PBE0-D3(BJ)": 1.7, "r²SCAN-D4": 1.5, "B2GP-PLYP-D3(BJ)": 1.9, "CCSD(T)": 1.71}, {"member": "e⁻ + Sn(vinyl) → Sn⁻ + C2H3", "ωB97M-V": 1.54, "PBE0-D3(BJ)": 1.36, "r²SCAN-D4": 1.14, "B2GP-PLYP-D3(BJ)": 1.57, "CCSD(T)": 1.39}, {"member": "e⁻ + P(vinyl) → P⁻ + C2H3", "note": "P(vinyl) has 1 further P–C contact at a bonding distance (1.87 Å).", "ωB97M-V": 2.98, "PBE0-D3(BJ)": 2.87, "r²SCAN-D4": 2.71, "B2GP-PLYP-D3(BJ)": 2.89, "CCSD(T)": 2.86}, {"member": "e⁻ + As(vinyl) → As⁻ + C2H3", "ωB97M-V": 2.08, "PBE0-D3(BJ)": 2.13, "r²SCAN-D4": 2.01, "B2GP-PLYP-D3(BJ)": 2.12, "CCSD(T)": 2.02}, {"member": "e⁻ + Sb(vinyl) → Sb⁻ + C2H3", "ωB97M-V": 1.44, "PBE0-D3(BJ)": 1.46, "r²SCAN-D4": 1.33, "B2GP-PLYP-D3(BJ)": 1.51, "CCSD(T)": 1.39}, {"member": "e⁻ + Bi(vinyl) → Bi⁻ + C2H3", "ωB97M-V": 1.04, "PBE0-D3(BJ)": 1.06, "r²SCAN-D4": 0.93, "B2GP-PLYP-D3(BJ)": 1.12, "CCSD(T)": 1.0}, {"member": "e⁻ + Se(vinyl) → Se⁻ + C2H3", "ωB97M-V": 1.21, "PBE0-D3(BJ)": 1.28, "r²SCAN-D4": 1.15, "B2GP-PLYP-D3(BJ)": 1.23, "CCSD(T)": 1.17}, {"member": "e⁻ + Te(vinyl) → Te⁻ + C2H3", "ωB97M-V": 0.75, "PBE0-D3(BJ)": 0.78, "r²SCAN-D4": 0.64, "B2GP-PLYP-D3(BJ)": 0.8, "CCSD(T)": 0.72}], "agreement": {"margin": 0.05, "all methods": {"on_each_member's_sign": {"agree": 13, "disagree": 0}, "on_each_pair's_order": {"agree": 72, "disagree": 4, "too_close_to_tell": 2}}, "PBE0-D3(BJ) against ωB97M-V": {"on_each_member's_sign": {"agree": 13, "disagree": 0}, "on_each_pair's_order": {"agree": 74, "disagree": 3, "too_close_to_tell": 1}, "mean_difference": -0.123, "mean_absolute_difference_as_percent_of_the_mean_size": 7.2, "mean_absolute_difference_in_changes_between_members_as_percent_of_their_mean_size": 15.3}, "r²SCAN-D4 against ωB97M-V": {"on_each_member's_sign": {"agree": 13, "disagree": 0}, "on_each_pair's_order": {"agree": 73, "disagree": 4, "too_close_to_tell": 1}, "mean_difference": -0.301, "mean_absolute_difference_as_percent_of_the_mean_size": 14.2, "mean_absolute_difference_in_changes_between_members_as_percent_of_their_mean_size": 19.9}, "B2GP-PLYP-D3(BJ) against ωB97M-V": {"on_each_member's_sign": {"agree": 13, "disagree": 0}, "on_each_pair's_order": {"agree": 76, "disagree": 0, "too_close_to_tell": 2}, "mean_difference": 0.0108, "mean_absolute_difference_as_percent_of_the_mean_size": 2.5, "mean_absolute_difference_in_changes_between_members_as_percent_of_their_mean_size": 5.9}, "CCSD(T) against ωB97M-V": {"on_each_member's_sign": {"agree": 13, "disagree": 0}, "on_each_pair's_order": {"agree": 76, "disagree": 0, "too_close_to_tell": 2}, "mean_difference": -0.0962, "mean_absolute_difference_as_percent_of_the_mean_size": 4.5, "mean_absolute_difference_in_changes_between_members_as_percent_of_their_mean_size": 6.3}}}]}